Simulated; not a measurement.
{"formula": "NbSe3", "space_group": "P2_1/m", "property": "surface energy and work function", "of": {"face": "(0 0 1)", "terminations": ["Se, with Nb at 1.77 Å, half a plane of Se at 2.23 Å and Se at 2.51 Å beneath it as cut", "half a plane of Se, with Nb at 1.76 Å, Se at 2.38 Å, Se at 2.79 Å, Se at 4.71 Å, 2 Se at 4.99 Å, Nb at 5.53 Å, Nb at 6.68 Å, 2 Se at 7.22 Å, Se at 7.50 Å, Se at 9.42 Å, Se at 9.83 Å, Se at 10.00 Å, Nb at 10.45 Å, Nb at 11.77 Å, 2 Se at 12.22 Å and Se at 12.52 Å beneath it as cut"]}, "method": {"name": "r²SCAN+rVV10 on a slab", "program": "dft", "known_error": "In our r²SCAN tests, work functions were 0.2 eV too low on average and up to 0.7 (37 faces of 16 crystals), and five elements' mean surface energies within 21% of measurement; compounds' are untested."}, "notes": ["The surface stress is rough: in our test on one face of a metal, it went from 0.8 to 1.9 N/m with the mesh and the thickness.", "Layers, chains or molecules can stay where the learned potential left them, with forces under the limit, so the outer atoms' moves are unsure.", "The cut isn't flat, but goes round some atoms.", "The cut breaks 5.7 Nb–Se (2.75 to 2.87 Å) and 2.8 Se–Se (2.73 Å) bonds per nm², for the two new faces together.", "The slab's two sides differ, so its energy and stress are their means, and any pair of numbers is in the order of the terminations.", "The slab is bare and stoichiometric. A learned potential (PET-OMat) chose its cut and starting positions, from which r²SCAN+rVV10 relaxed it, with its middle held. A reconstruction may have been missed, and no other thickness was tried."], "structure": {"cell": {"a": 10.087, "b": 3.495, "c": 15.586, "beta": 108.17}, "sites": [["Nb", "2e", 0.0351, 0.25, 0.3825], ["Nb", "2e", 0.3338, 0.25, 0.0389], ["Nb", "2e", 0.3886, 0.25, 0.7066], ["Se", "2e", 0.1235, 0.25, 0.5671], ["Se", "2e", 0.406, 0.25, 0.2241], ["Se", "2e", 0.4619, 0.25, 0.906], ["Se", "2e", 0.5807, 0.25, 0.4124], ["Se", "2e", 0.7551, 0.25, 0.586], ["Se", "2e", 0.7784, 0.25, 0.2518], ["Se", "2e", 0.8281, 0.25, 0.0754], ["Se", "2e", 0.8394, 0.25, 0.9254], ["Se", "2e", 0.934, 0.25, 0.7368]], "relaxed_in": "r²SCAN+rVV10", "starting_structure": "a measured one from the Crystallography Open Database", "slab": {"atoms": 24, "thickness_A": 14.8, "surface_cell": {"a": 3.49, "b": 10.09, "gamma": 90.0}}}, "values": {"mean_surface_energy_J_per_m2": 0.46, "work_function_eV": [4.97, 5.71], "mean_tensile_surface_stress_averaged_over_directions_N_per_m": 0.1, "outer_atoms_move_out_from_slab_middle_A": [{"Se": -0.07}, {"Se": -0.09}]}, "ground_state": {"method": "r²SCAN+rVV10", "program": "dft", "energy_above_hull_meV_per_atom": 0, "magnetic_order": "none"}, "notes_on_the_results": {"notes": ["Another cut of this face gives 0.38 J/m², as the mean of its two sides."]}, "run_times": {"this_property": ["The learned potential PET-OMat, first guess at the structure, which DFT may not use (24 atoms): 11 s on 4 vCPUs (AMD EPYC).", "The learned potential PET-OMat, screening and relaxations of candidate slabs, 3 runs (at most 112 atoms): from 65 s (1 face) to 5.9 min (12 faces) on 16 vCPUs (AMD EPYC), summing to 11 min.", "r²SCAN+rVV10 relaxation in a fixed cell, 5 runs (cell with vacuum): from 76 s (24 atoms, 44 k-points, 6 steps) to 8.4 min (48 atoms, 33 k-points, 7 steps) on 16 vCPUs, summing to 15 min.", "r²SCAN+rVV10 single point, 8 runs: from 60 s (24 atoms, 448 k-points) to 2.3 min (48 atoms, 64 k-points, cell with vacuum) on 16 vCPUs (AMD EPYC), summing to 11 min.", "Together these used 9.9 vCPU-hours.", "These runs were for 5 cuts of its faces together."]}}